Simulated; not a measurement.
{"material": "amorphous Sn₅₇In₂₀Si₁₄Zn₉ oxide", "nominal_atomic_percent": {"In": 7.12, "O": 64.41, "Si": 4.98, "Sn": 20.28, "Zn": 3.2}, "how_its_cells_were_made": "The learned potential PET-MAD-S 1.6 cooled 6 melts of about 99 atoms (starting temperature 3300 to 3900 K) at 72 to 86 K/ps, with its pressure corrected to DFT's, to 45% of their starting temperature, and then to 300 K in a few ps. VASP, in r²SCAN+rVV10 without spin, then relaxed each glass's atoms and volume at 0 K. Springs kept the hot anions from pairing. So fast a quench leaves more disorder than a real glass has, and the composition may really crystallise or unmix.", "cells": 6, "density": {"method": "The volume that VASP's r²SCAN+rVV10 gave after the learned potential's quench.", "known_error": "It was 4% from the measured density (root mean square) in 45 oxide glasses and dense films.", "g_per_cm3": 5.94}, "thermal_conductivity": {"method": "Calculated by the harmonic theory of Allen and Feldman, in r²SCAN+rVV10 without spin, by our plane-wave PAW DFT code. That relaxed each cell's atoms again at its volume, to 0.003 eV/Å, and found its force constants by perturbation theory, at 500 eV and Γ. They were interpolated to 4×4×4 wavevectors, with the long-ranged forces of the Born charges. A mode's diffusivity sums its couplings to the others by the heat flux, and we gave that sum's delta function a Gaussian's standard deviation of 1.1 to 1.2 meV, which is four spacings of the lower half of the modes. The modes have Bose–Einstein statistics, and the structure is frozen at every temperature. Anharmonicity, the long free paths of sound waves, any electrons' heat and a film's interfaces are left out.", "known_error": "It usually reads low, and it failed its check on films. For about 55 bulk oxide glasses at room temperature, it gave a median 0.8 of the measured value, and 0.65 to 1.1 for eight in ten. About a quarter of those were measured as diffusivities, which we multiplied by our own heat capacities. For 19 oxide and nitride films the median was 0.8 too, but that range was 0.5 to 1.6, and it predicted the changes between one laboratory's films no better than assuming none. In–Zn and In–Ga–Zn oxides read 0.45 to 0.75, and no oxide of Hf or Zr could be checked. Other temperatures are nearly unchecked, and the cold values can be much lower still, as Si₃N₄'s was at 100 K.", "numerical_tests": "In tests on three to fourteen oxide cells each, other k-points, a higher cutoff or HSE06 moved the value at 300 K by under 2%. Twice the atoms moved Al₂O₃'s by 2%, and SiO₂'s by −1 ± 8%. VASP's force constants, with our own sum, agreed within 3% in two cells.", "cautions": ["Some of these results are doubtful; see the notes after them."], "at_300_k_w_per_m_k": 0.726, "its_standard_error_over_the_cells": 0.02, "by_cell_at_300_k_w_per_m_k": {"1": 0.763, "2": 0.669, "3": 0.691, "4": 0.73, "5": 0.721, "6": 0.78}, "thermal_diffusivity_at_300_k_mm2_per_s": 0.305, "by_temperature_w_per_m_k": {"100 K": 0.412, "150 K": 0.539, "200 K": 0.625, "250 K": 0.684, "300 K": 0.726, "400 K": 0.777, "500 K": 0.805, "600 K": 0.821}, "notes_on_the_results": {"cautions": ["In cells 5 and 6, some interpolated modes away from Γ are imaginary, and are left out."]}}, "minimum_thermal_conductivity": {"method": "Cahill and Pohl's formula, for comparison, with the speeds of sound from Voigt's averages of VASP's r²SCAN+rVV10 elastic constants. For those a learned potential proposed how the ions follow a strain.", "known_error": "For about 75 oxides and nitrides, the value at 300 K was a median 1.0 times the measured one, and 0.7 to 1.6 for eight in ten. Such cells' Young's moduli average about a fifth under the measured ones, so the speeds are probably a tenth low.", "longitudinal_and_transverse_speeds_km_per_s": [5.06, 2.59], "at_300_k_w_per_m_k": 0.93, "at_high_temperature_w_per_m_k": 1.0}, "thermodynamics": {"method": "Our harmonic sums over the same r²SCAN+rVV10 modes of our DFT code, at constant volume.", "known_error": "They weren't checked against measurements. They leave out anharmonicity, expansion, the glass transition and the configurational entropy.", "heat_capacity_j_per_g_k": {"100 K": 0.17, "150 K": 0.251, "200 K": 0.315, "250 K": 0.364, "300 K": 0.4, "400 K": 0.448, "500 K": 0.477, "600 K": 0.495}, "vibrational_entropy_at_300_k_j_per_k_and_mole_of_atoms": 19.8, "zero_point_energy_mev_per_atom": 71.8}, "vibrations": {"method": "Our sums over the same harmonic r²SCAN+rVV10 modes and Allen–Feldman diffusivities of our DFT code, with the cells pooled. A participation ratio is 1 where all atoms share a mode's energy equally.", "known_error": "They weren't checked against measurements. In four cells of various glasses, VASP's wavenumbers agreed within about 5 cm⁻¹ (root mean square). So small a cell describes the lowest band poorly, and overstates a localised mode's participation ratio.", "columns": ["per cent of the modes", "their mean diffusivity in mm²/s", "per cent of the conductivity at 300 K", "their mean participation ratio at Γ", "per cent of the infrared intensity at Γ, by the Born charges of every cell"], "by_wavenumber_per_cm": {"0 to 100": [9.6, 0.563, 23.8, 0.24, 1.3], "100 to 200": [19.1, 0.406, 33.0, 0.34, 6.1], "200 to 300": [16.1, 0.276, 17.6, 0.39, 10.8], "300 to 400": [12.0, 0.187, 7.9, 0.29, 14.3], "400 to 500": [11.9, 0.214, 7.7, 0.26, 18.8], "500 to 600": [11.3, 0.207, 6.0, 0.24, 15.6], "600 to 700": [8.4, 0.164, 2.9, 0.16, 10.8], "700 to 800": [5.2, 0.078, 0.7, 0.08, 5.0], "800 to 900": [2.4, 0.041, 0.1, 0.04, 5.0], "900 to 1000": [2.4, 0.057, 0.1, 0.05, 6.8], "1000 to 1100": [1.2, 0.054, 0.1, 0.04, 4.1], "1100 to 1200": [0.3, 0.034, 0.0, 0.02, 1.5]}}, "dielectric_response": {"method": "Perturbation theory in r²SCAN+rVV10 by our DFT code, on a shifted 2×2×2 mesh, with the ions' part from the harmonic modes at Γ. One soft mode can dominate that part in a cell, so these are medians over every cell.", "known_error": "These weren't themselves checked against measurements. In 356 oxide cells both constants were a median 2% above those of a method in VASP, whose static constant erred by about 25% against measured oxides. That one was 1.6 to 1.8 times too high for five of nine films with much La or Zr, and only 0.4 to 0.6 of the four highest measured constants, those of Nb₂O₅, SrTa₂O₆, LaLuO₃ and a bismuth borate.", "electronic_dielectric_constant": 3.96, "static_dielectric_constant": 14.1, "mean_born_charges_e": {"In": 3.35, "O": -2.0, "Si": 3.32, "Sn": 4.01, "Zn": 2.22}}, "run_times": ["r²SCAN+rVV10 relaxation, perturbation theory with a field and Allen–Feldman sums in our DFT code, 6 runs (96 to 104 atoms): 596 to 780 s each on 16 vCPUs (AMD EPYC)."]}